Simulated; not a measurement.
{"formula": "WTe2", "space_group": "R3m", "property": "Seebeck coefficient against doping and temperature", "of": {"carriers": "electrons"}, "method": {"name": "Boltzmann equation at a constant relaxation time, on HSE06's bands with spin–orbit coupling, as our own script fitted them to its levels and r²SCAN's", "program": "The DFT code and BoltzTraP2 26.3.1", "known_error": "In our tests on 16 doped crystals with gaps under 1 eV in r²SCAN, it missed 66 measured coefficients by 20 μV/K in the median, and nine in ten by under 70."}, "notes": ["BoltzTraP2 interpolated the bands from 439 k-points that symmetry leaves distinct, and misses further points near the edges by about 1 meV.", "Each mass is that of one parabolic band with as many electrons and the same conductivity or Seebeck coefficient. Those are of the electrons alone, and count the undoped crystal's own among them.", "The values without an axis are for grains of all orientations side by side.", "While one sign of carrier conducts, the coefficient depends on how the relaxation time changes with energy, and not on its length. The second set of values has scattering in proportion to the density of states, which in doped crystals missed measurements by more, nearly always falling short, and sometimes had the wrong sign.", "The highest power factor is sought among the dopings of 10¹⁷ to 10²¹ per cm³ that give the coefficient the carriers' own sign, and leave the Fermi level within 0.5 eV of the gap.", "Doping only moves the Fermi level in the static crystal's bands, which is crude at 10²¹ per cm³. Phonon drag and polarons are left out, and whether the crystal can be so doped or so heated isn't calculated.", "The remaining notes are on the crystal's structure and ground state.", "Without spin–orbit coupling, a narrow gap in r²SCAN+rVV10 of a compound of Sb, Te, Hg or Tl can be too wide as well as too narrow.", "With spin–orbit coupling a gap in r²SCAN+rVV10 is usually too narrow, so it needn't be nearer the real one than the gap without."], "caution": "Some of these results are doubtful; see the notes after them.", "structure": {"cell": {"a": 3.543, "c": 21.452}, "sites": [["W", "3a", 0, 0, 0], ["Te", "3a", 0, 0, 0.2496], ["Te", "3a", 0, 0, 0.4172]], "relaxed_in": "r²SCAN+rVV10", "starting_structure": "a calculated one from the Open Quantum Materials Database"}, "values": {"net_doping_per_cm3": [1e+18, 1e+19, 1e+20, 1e+21], "seebeck_coefficient_microvolt_per_K": {"300 K": [-502, -310, -158, -51], "600 K": [-634, -438, -251, -99], "900 K": [-560, -500, -309, -137]}, "seebeck_coefficient_with_scattering_by_density_of_states_microvolt_per_K": {"300 K": [-419, -226, -66, -16], "600 K": [-531, -335, -155, -42], "900 K": [-387, -402, -216, -68]}, "seebeck_coefficient_by_axis_microvolt_per_K": {"a": {"300 K": [-512, -320, -169, -50], "600 K": [-644, -446, -258, -97], "900 K": [-537, -503, -310, -133]}, "c": {"300 K": [-480, -286, -123, -56], "600 K": [-603, -406, -224, -110], "900 K": [-662, -490, -301, -152]}}, "conductivity_over_relaxation_time_1e18_per_ohm_m_s": {"300 K": [0.066, 0.66, 6.3, 52], "600 K": [0.06, 0.6, 5.8, 49], "900 K": [0.065, 0.53, 5.2, 44]}, "conductivity_over_relaxation_time_by_axis_1e18_per_ohm_m_s": {"a": {"300 K": [0.071, 0.71, 7.2, 66], "600 K": [0.069, 0.69, 6.9, 61], "900 K": [0.079, 0.63, 6.2, 54]}, "c": {"300 K": [0.058, 0.57, 4.7, 25], "600 K": [0.04, 0.4, 3.6, 26], "900 K": [0.036, 0.32, 3.1, 25]}}, "undoped_seebeck_coefficient_microvolt_per_K": {"600 K": -86, "900 K": -102}, "undoped_seebeck_coefficient_with_scattering_by_density_of_states_microvolt_per_K": {"600 K": 113, "900 K": 136}, "undoped_seebeck_coefficient_by_axis_microvolt_per_K": {"a": {"600 K": 34, "900 K": -30}, "c": {"600 K": -951, "900 K": -638}}, "undoped_conductivity_over_relaxation_time_1e18_per_ohm_m_s": {"600 K": 0.00094, "900 K": 0.037}, "undoped_conductivity_over_relaxation_time_by_axis_1e18_per_ohm_m_s": {"a": {"600 K": 0.0012, "900 K": 0.049}, "c": {"600 K": 0.00034, "900 K": 0.013}}, "undoped_carriers_of_each_sign_per_cm3": {"600 K": 8200000000000000.0, "900 K": 3.8e+17}, "fermi_level_above_the_conduction_band_bottom_eV": {"300 K": [-0.08, -0.02, 0.07, 0.23], "600 K": [-0.23, -0.11, 0.02, 0.21], "900 K": [-0.41, -0.24, -0.05, 0.19]}, "conductivity_mass_in_electron_masses": {"300 K": [0.42, 0.43, 0.44, 0.54], "600 K": [0.47, 0.47, 0.49, 0.58], "900 K": [0.53, 0.54, 0.55, 0.63]}, "seebeck_mass_in_electron_masses": {"300 K": [1.1, 1.1, 1.4, 1.7], "600 K": [1.5, 1.5, 1.6, 1.8], "900 K": [1.7, 1.7, 1.7, 1.8]}, "highest_power_factor_over_relaxation_time_1e10_W_per_m_K2_s": {"300 K": 20, "600 K": 52, "900 K": 84}, "doping_at_that_power_factor_per_cm3": {"300 K": 3e+20, "600 K": 5e+20, "900 K": 8e+20}, "seebeck_coefficient_at_that_power_factor_microvolt_per_K": {"300 K": -108, "600 K": -139, "900 K": -154}, "gap_of_these_bands_eV": 0.96}, "ground_state": {"method": "r²SCAN+rVV10", "program": "dft", "energy_above_hull_meV_per_atom": 35, "magnetic_order": "none"}, "notes_on_the_results": {"notes": ["The bands are r²SCAN's, corrected by a fit to HSE06's own levels at 62 k-points. Near the edges the fit misses a point that is left out of it by about 5 meV, on average.", "The bands have a gap of 0.96 eV, against a gap of 0.79 eV in r²SCAN with spin–orbit coupling.", "Within 0.3 eV of their bottom, the conduction bands have minima at a point near k = (0.21, 0.21, 0) (6 valleys, in one spin–orbit branch), at a point near k = (0.33, 0.32, 0.51) (2 valleys, 0.10 eV higher) and at a point near k = (0.2, 0.19, 0.01) (6 valleys, in one spin–orbit branch, 0.22 eV higher). Here k is in the reciprocal axes of the conventional cell. Valleys with a barrier of under 15 meV between them count as one. Where the coupling parts the spins, a valley that is named for a point may lie beside it.", "The undoped crystal's own electrons and holes change the coefficient by 10 μV/K or more up to 10¹⁸ per cm³ at 900 K, and the second set's often at heavier doping and lower temperature too. Those values hang on the gap, and on giving electrons and holes the same relaxation time.", "The undoped values hang on the gap, and the coefficient above all on the assumption that electrons and holes have the same relaxation time. At 600 and 900 K the two sets disagree even in its sign, so the bands alone don't settle it. At 600 K they hold only for a perfect crystal, since a real one's defects can outnumber so few carriers. At 300 K the gap is too wide for the sums to give them.", "The remaining notes are on the crystal's structure and ground state.", "The crystal lies 35 meV per atom above another structure of this formula, one from the Materials Project in space group Pmn2_1."]}, "run_times": {"this_property": ["r²SCAN single point, 2 runs (3 atoms): 5 s (196 k-points) and 7 s (578 k-points) on 4 vCPUs (AMD EPYC).", "r²SCAN single point with band energies, 2 runs (3 atoms, 196 k-points): 6 s (bands at 36 k-points) and 7 s (bands at 95 k-points) on 4 vCPUs (AMD EPYC).", "r²SCAN+SOC single point with band energies, 3 runs (3 atoms, 196 k-points): from 17 s (bands at 39 k-points) to 29 s (bands at 66 k-points) on 4 vCPUs (Intel Xeon), summing to 64 s.", "r²SCAN+SOC single point with band energies, 2 runs (3 atoms, 196 k-points): 7 s (bands at 222 k-points) and 19 s (bands at 165 k-points) on 16 vCPUs.", "Gaussian-process model of a hybrid's correction to the bands, 3 runs: 1 to 2 s each on 4 vCPUs (AMD EPYC), summing to 5 s.", "HSE06+SOC single point with band energies, 2 runs (3 atoms, 100 k-points, light settings): 61 s (bands at 20 k-points) and 1.7 min (bands at 28 k-points) on 16 vCPUs (Intel Xeon).", "BoltzTraP2, band interpolation and Boltzmann transport (3 atoms, 8 bands, 439 irreducible k-points): 8 s on 4 vCPUs (AMD EPYC).", "BoltzTraP2, band interpolation and search for valleys (3 atoms, 8 bands, 439 irreducible k-points): 6 s on 4 vCPUs (AMD EPYC).", "Together these used 57 vCPU-minutes."]}}